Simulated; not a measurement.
{"formula": "RbKNaH3", "space_group": "P2_1/m", "property": "effective masses", "method": {"name": "r²SCAN without spin–orbit coupling or phonons, as the bare bands' conductivity masses, averaged over each edge's carriers at 300 K", "program": "The DFT code and BoltzTraP2 26.3.1", "known_error": "We have no test on bands as narrow as its holes', whose masses depend strongly on the functional, and whose real carriers often hop as small polarons, while in our tests the electrons' masses of 12 semiconductors were 8% off HSE06's."}, "notes": ["A carrier's mass is the harmonic mean over directions.", "The distance to the next band is the least at one k-point, among the states within 0.1 eV of the edge.", "Coordinates of k are in the reciprocal axes of the conventional cell.", "The remaining notes are on the crystal's structure and ground state.", "The gap in r²SCAN is typically 20 to 30% too narrow, by our tests."], "values": {"electron_mass_mₑ": 0.61, "electron_masses_by_direction_mₑ": {"at 23° from a": 0.45, "along b": 0.72, "at 4° from [101]": 0.76}, "electron_density_of_states_mass_mₑ": 0.62, "effective_density_of_conduction_states_at_300_K_per_cm3": 1.2e+19, "conduction_bottom_at": "zone-boundary point k = (0, 0, 0.5)", "distance_to_the_next_conduction_band_eV": 0.12, "hole_mass_mₑ": 4.1, "hole_masses_by_direction_mₑ": {"along [101]": 2.4, "at 22° from [10−1]": 5.6, "along b": 6.8}, "hole_density_of_states_mass_mₑ": 4.9, "effective_density_of_valence_states_at_300_K_per_cm3": 2.7e+20, "valence_top_at": "zone-boundary point k = (0.5, 0, −0.5)", "distance_to_the_next_valence_band_eV": 0.04}, "structure": {"cell": {"a": 6.693, "b": 3.926, "c": 9.725, "beta": 101.05}, "sites": [["Rb", "2e", 0.1542, 0.25, 0.1839], ["K", "2e", 0.7368, 0.25, 0.4469], ["Na", "2e", 0.3707, 0.25, 0.8602], ["H", "2e", 0.0635, 0.25, 0.6763], ["H", "2e", 0.5411, 0.25, 0.675], ["H", "2e", 0.7083, 0.25, 0.0313]], "relaxed_in": "r²SCAN", "starting_structure": "a calculated one from the Alexandria database"}, "ground_state": {"method": "r²SCAN", "program": "dft", "energy_above_hull_meV_per_atom": 22, "magnetic_order": "none"}, "run_times": {"this_property": ["r²SCAN single point with band energies (12 atoms, 36 k-points, bands at 65 k-points): 12 s on 4 vCPUs (Intel Xeon).", "r²SCAN single point with band energies, 4 runs (12 atoms, 36 k-points): from 8 s (bands at 240 k-points) to 14 s (bands at 320 k-points) on 16 vCPUs (Intel Xeon), summing to 41 s.", "BoltzTraP2, band interpolation and Boltzmann transport (12 atoms, 6 bands, 557 irreducible k-points): 6 s on 4 vCPUs (AMD EPYC).", "Together these used 12 vCPU-minutes."]}}